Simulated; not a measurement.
{"material": "amorphous SiO₂/largely crystalline HfO₂ with an oxide layer of 75% Sn and 25% Nd", "family": "dipole layers between amorphous silica and largely crystalline hafnia", "design": {"dopant": "Sn", "codopant": "Nd", "share": 25}, "added_cations_1e14_per_cm2": {"Nd": 1.81, "Sn": 5.44}, "method": "Learned potentials made this structure. NEP89 quenched the two films, and PET-MAD relaxed them, and then, with every mass set to 25 u, melted the middle of the stack at 5000 K, held it at 3200 K for 4.5 ps, cooled it to 1400 K in 9 ps and then to 100 K, and relaxed it. r²SCAN in our DFT code at 500 eV (PAW, Γ point, dipole correction) then relaxed it for up to 12 steps, towards 0.12 eV/Å. Atoms tagged 0 stayed where the potentials put them, and those tagged 2 moved as one body. The undoped stacks' and crystalline oxides' values were calculated beforehand in our DFT code, with the same PAW files. A threshold shift is the vacuum step of a blank, which is the same stack with a layer of HfO₂, less this stack's. The learned potential is poor for open 4f shells, so it melted La in place of Nd, and only the DFT relaxation tells the two apart. There Nd is trivalent, with its 4f electrons held in the core, so their levels are left out of the gap.", "check_against_measurements": "This method missed its check: for six elements, differences between mean shifts were 0.32 V off, where 0.25 was allowed and predicting no change gives 0.44. That supports a large change's direction, and not its size. The other quantities are unchecked. No measured shift was compared for Nd. No measured shift was compared for Sn.", "limits": "There is no silicon channel, gate metal or fixed charge, and the layer was put at the interface by hand. The potentials have no explicit long-range electrostatics. PET-MAD's energies favour large dipoles more than r²SCAN's do, so it probably exaggerates differences between layers. The slab's free faces can set its gap. The melt's height is fixed by an assumed volume for each oxide, which the added thickness mostly repeats.", "note": "This is one small glass. Its step scatters from glass to glass by 0.6 to 1.2 V, depending on the layer, so only the mean of many is a prediction. A state's shares are as our DFT code divides it among the atoms, and another division would give other shares.", "caution": "Some of these results are doubtful; see the notes after them.", "zero_of_the_shifts": "The blank only adds HfO₂ to HfO₂, which should shift nothing, yet its vacuum step lies 0.26 ± 0.05 V from that of the stack with no layer, for an unknown cause. So the zero of these shifts is unsure by about that much, and those from the blank were mostly more negative than the measured ones. This layer's mean shift is negative from the blank and positive from the stack with no layer, so the calculation doesn't show which way it moves a threshold.", "threshold_shift_of_all_cells_V": {"mean": -0.174, "standard_error": 0.07, "cells": 122, "mean_from_the_stack_with_no_layer": 0.072}, "r2SCAN": {"vacuum_step_hafnia_less_silica_eV": -2.084, "slab_gap_eV": 2.332, "highest_filled_state_shares": {"O": 0.94, "Si": 0.0, "Hf": 0.03, "Sn": 0.01, "Nd": 0.02}, "lowest_empty_state_shares": {"O": 0.59, "Si": 0.02, "Hf": 0.04, "Sn": 0.35, "Nd": 0.01}, "threshold_shift_V": 0.745, "largest_force_left_eV_per_angstrom": 1.354, "dopants": {"Nd": {"effective_coordination_number": 5.39, "oxygen_bond_angstrom": 2.395, "share_of_its_oxygens_on_Si": 0.23, "share_of_its_oxygens_on_Hf": 0.69}, "Sn": {"effective_coordination_number": 4.8, "oxygen_bond_angstrom": 2.036, "share_of_its_oxygens_on_Si": 0.36, "share_of_its_oxygens_on_Hf": 0.52}}, "Si_O_Si_bridges": 43, "oxygens_on_one_Si": 10, "O_O_bonds": 0}, "structure_from_the_learned_potentials": {"cell_angstrom": [10.5, 10.5, 30.0], "elements": "O Si O O O O Si O O O Si O O O Si O O Si O Si O Si O O O Si O Si Si O Si Si O O O O Si O O O O O Si O O O O O Si Si Si Si O O O O O O O O Si O O Si Si Si O O Si O Si O Hf O O O Hf Hf Hf O O O Hf Hf O O O Hf Hf O O Hf O O O O Hf O O Hf Hf Hf O O O O O O Hf O Hf O O O O O Hf O Hf Hf O Hf O Hf O O O O O O Hf O Hf O O O O O Hf Hf O O O O Sn O Sn Sn O O O O O O Nd O Sn O Nd O Sn O O Sn O O O", "tags": "10101111011001011011101010001011110111000010000100101010010000010110110022222221112212211212111112211222112221112121212121212121221122121211121111111111111111111111111", "positions_angstrom": [[5.291, 1.776, 16.95], [9.276, 6.598, 9.101], [1.414, 10.151, 10.608], [2.996, 5.014, 5.384], [7.61, 1.884, 11.564], [8.729, 6.117, 10.6], [9.787, 7.183, 14.559], [9.236, 0.215, 10.311], [1.563, 6.036, 7.115], [8.498, 4.03, 12.577], [0.104, 0.444, 11.161], [9.256, 2.443, 7.669], [2.486, 1.594, 9.108], [7.647, 9.426, 12.834], [8.118, 1.306, 7.558], [0.854, 7.276, 14.828], [1.583, 3.862, 18.908], [5.619, 5.34, 8.655], [3.638, 0.866, 11.494], [2.826, 0.353, 10.167], [0.529, 2.42, 13.56], [3.418, 9.474, 7.638], [7.327, 3.481, 14.807], [8.483, 7.932, 8.583], [5.934, 7.788, 11.35], [4.455, 5.193, 6.087], [5.246, 6.572, 5.725], [1.819, 4.564, 6.452], [6.293, 9.239, 11.958], [4.248, 5.209, 7.745], [4.369, 0.623, 12.972], [1.114, 3.436, 10.511], [9.295, 8.79, 14.634], [0.487, 4.408, 11.699], [0.328, 7.123, 9.048], [4.034, 5.976, 12.106], [8.962, 10.0, 13.603], [2.701, 3.871, 10.709], [0.644, 3.569, 8.956], [4.739, 2.2, 7.801], [10.146, 8.079, 6.673], [4.772, 8.794, 7.062], [8.421, 5.634, 12.149], [6.522, 4.073, 8.136], [7.016, 1.912, 6.524], [3.622, 9.763, 9.241], [6.17, 6.789, 8.183], [6.56, 10.132, 10.652], [5.922, 2.996, 7.045], [5.887, 7.631, 6.81], [7.693, 0.766, 10.434], [8.675, 8.676, 7.157], [10.205, 10.353, 12.625], [8.685, 10.321, 7.206], [0.595, 1.978, 10.991], [0.257, 4.085, 6.348], [2.465, 3.141, 6.973], [9.203, 6.647, 13.124], [2.119, 8.528, 7.491], [7.323, 1.287, 8.972], [10.026, 3.853, 7.802], [3.101, 0.407, 6.905], [5.366, 3.873, 5.785], [5.534, 6.268, 11.565], [0.922, 7.451, 7.554], [0.928, 3.992, 13.251], [8.656, 0.879, 14.48], [9.201, 5.213, 8.202], [3.521, 4.402, 12.033], [5.556, 5.372, 10.22], [3.167, 1.871, 7.653], [7.318, 8.254, 6.319], [9.668, 2.368, 23.086], [8.313, 9.372, 24.547], [3.062, 5.868, 24.557], [8.312, 5.867, 24.548], [9.681, 5.867, 23.08], [7.011, 4.115, 24.186], [9.68, 9.369, 23.078], [9.315, 5.873, 20.981], [6.815, 2.38, 20.633], [4.088, 0.589, 19.072], [1.766, 7.617, 24.187], [7.018, 7.618, 24.178], [1.607, 5.87, 20.538], [8.254, 0.632, 22.596], [5.863, 2.37, 24.615], [0.163, 2.388, 19.411], [7.904, 7.446, 20.499], [3.004, 4.11, 22.605], [1.592, 9.418, 20.727], [1.758, 0.62, 24.194], [4.215, 4.048, 18.843], [4.119, 9.351, 20.983], [6.505, 7.741, 18.932], [2.456, 2.661, 16.363], [5.358, 9.406, 19.377], [0.61, 2.368, 24.616], [5.533, 4.116, 22.802], [5.386, 2.255, 19.049], [2.891, 4.096, 20.526], [4.428, 5.868, 23.084], [0.285, 4.115, 22.803], [5.873, 5.873, 24.606], [1.581, 2.378, 20.871], [9.375, 2.376, 20.989], [3.017, 7.62, 22.602], [5.532, 0.622, 22.802], [4.416, 2.369, 23.093], [9.344, 9.315, 20.745], [2.683, 0.636, 20.518], [4.129, 5.882, 20.782], [5.874, 9.366, 24.608], [9.177, 2.972, 16.512], [5.543, 7.62, 22.79], [6.612, 0.503, 18.925], [7.011, 0.621, 24.185], [9.016, 7.053, 18.802], [4.428, 9.37, 23.086], [0.043, 9.559, 19.111], [3.054, 2.371, 24.575], [2.637, 7.686, 20.482], [8.255, 4.109, 22.598], [8.003, 4.072, 20.418], [0.621, 5.872, 24.61], [9.226, 0.896, 18.952], [3.062, 9.371, 24.558], [4.148, 2.42, 20.888], [0.284, 0.622, 22.803], [3.003, 0.632, 22.607], [5.176, 6.076, 18.803], [1.252, 0.703, 18.936], [1.76, 4.115, 24.193], [8.305, 2.37, 24.566], [8.876, 6.49, 15.807], [0.295, 7.619, 22.793], [5.638, 1.494, 13.507], [8.268, 7.62, 22.593], [7.935, 0.619, 20.52], [0.204, 5.844, 19.069], [6.824, 9.343, 20.809], [0.62, 9.365, 24.609], [9.502, 4.133, 19.024], [6.77, 5.664, 20.28], [7.973, 7.732, 17.132], [3.876, 5.912, 17.087], [7.701, 4.319, 16.678], [3.623, 1.066, 16.093], [9.406, 9.242, 17.468], [2.956, 9.86, 16.716], [6.984, 3.477, 18.39], [3.299, 0.701, 14.179], [1.154, 7.815, 18.846], [0.002, 4.672, 14.401], [2.214, 7.778, 16.525], [4.987, 9.617, 12.823], [9.357, 2.917, 14.472], [6.702, 9.156, 16.677], [7.76, 0.626, 16.774], [2.537, 4.231, 13.327], [6.627, 3.068, 12.811], [4.876, 3.562, 12.122], [1.089, 5.677, 17.258], [2.631, 4.375, 17.208], [6.735, 5.939, 17.237], [3.982, 7.789, 18.925], [6.772, 5.694, 12.467]]}, "structure_after_r2SCAN": {"cell_angstrom": [10.5, 10.5, 30.0], "elements": "O Si O O O O Si O O O Si O O O Si O O Si O Si O Si O O O Si O Si Si O Si Si O O O O Si O O O O O Si O O O O O Si Si Si Si O O O O O O O O Si O O Si Si Si O O Si O Si O Hf O O O Hf Hf Hf O O O Hf Hf O O O Hf Hf O O Hf O O O O Hf O O Hf Hf Hf O O O O O O Hf O Hf O O O O O Hf O Hf Hf O Hf O Hf O O O O O O Hf O Hf O O O O O Hf Hf O O O O Sn O Sn Sn O O O O O O Nd O Sn O Nd O Sn O O Sn O O O", "tags": "10101111011001011011101010001011110111000010000100101010010000010110110022222221112212211212111112211222112221112121212121212121221122121211121111111111111111111111111", "positions_angstrom": [[4.755, 1.942, 16.464], [9.276, 6.598, 9.101], [1.412, 10.091, 10.553], [2.996, 5.014, 5.384], [7.577, 1.506, 11.676], [8.616, 6.15, 10.542], [9.744, 7.003, 14.387], [9.206, 0.048, 10.182], [1.563, 6.036, 7.115], [8.172, 3.952, 12.223], [0.052, 0.318, 11.049], [9.256, 2.443, 7.669], [2.486, 1.594, 9.108], [7.558, 9.166, 12.635], [8.118, 1.306, 7.558], [0.841, 7.097, 14.335], [0.751, 3.86, 18.175], [5.619, 5.34, 8.655], [3.618, 0.855, 11.458], [2.807, 0.338, 10.137], [0.452, 2.165, 13.46], [3.418, 9.474, 7.638], [7.391, 3.144, 14.717], [8.483, 7.932, 8.583], [5.658, 7.698, 11.097], [4.455, 5.193, 6.087], [5.246, 6.572, 5.725], [1.819, 4.564, 6.452], [6.195, 9.065, 11.744], [4.248, 5.209, 7.745], [4.264, 0.434, 12.92], [1.05, 3.331, 10.504], [9.264, 8.58, 14.407], [0.379, 4.242, 11.723], [0.328, 7.123, 9.048], [3.892, 5.856, 12.092], [8.864, 9.762, 13.395], [2.631, 3.718, 10.796], [0.644, 3.569, 8.956], [4.739, 2.2, 7.801], [10.146, 8.079, 6.673], [4.772, 8.794, 7.062], [8.193, 5.564, 12.017], [6.522, 4.073, 8.136], [7.016, 1.912, 6.524], [3.622, 9.763, 9.241], [6.17, 6.789, 8.183], [6.529, 9.957, 10.456], [5.922, 2.996, 7.045], [5.887, 7.631, 6.81], [7.671, 0.594, 10.36], [8.675, 8.676, 7.157], [10.132, 10.17, 12.484], [8.685, 10.321, 7.206], [0.464, 1.872, 10.889], [0.257, 4.085, 6.348], [2.465, 3.141, 6.973], [9.128, 6.337, 13.055], [2.119, 8.528, 7.491], [7.323, 1.287, 8.972], [10.026, 3.853, 7.802], [3.101, 0.407, 6.905], [5.366, 3.873, 5.785], [5.377, 6.192, 11.521], [0.922, 7.451, 7.554], [0.801, 3.77, 13.236], [8.564, 0.613, 14.316], [9.201, 5.213, 8.202], [3.44, 4.266, 12.112], [5.511, 5.23, 10.223], [3.167, 1.871, 7.653], [7.318, 8.254, 6.319], [8.788, 2.341, 22.445], [7.433, 9.345, 23.905], [2.182, 5.841, 23.915], [7.432, 5.84, 23.907], [8.8, 5.84, 22.438], [6.131, 4.088, 23.544], [8.8, 9.342, 22.436], [8.421, 5.817, 20.39], [6.02, 2.287, 20.136], [3.245, 0.716, 18.47], [0.886, 7.59, 23.545], [6.137, 7.591, 23.536], [0.75, 5.88, 19.816], [7.374, 0.605, 21.955], [4.983, 2.343, 23.973], [-0.667, 2.312, 18.6], [7.085, 7.469, 19.86], [2.124, 4.083, 21.964], [0.722, 9.358, 20.117], [0.878, 0.593, 23.552], [3.43, 3.999, 18.265], [3.252, 9.313, 20.245], [5.755, 7.755, 18.106], [1.834, 2.288, 16.059], [4.408, 9.363, 18.554], [-0.27, 2.341, 23.974], [4.653, 4.089, 22.16], [4.672, 2.268, 18.605], [2.019, 4.063, 19.882], [3.548, 5.841, 22.442], [-0.596, 4.088, 22.162], [4.992, 5.846, 23.965], [0.761, 2.335, 20.123], [8.624, 2.525, 20.259], [2.136, 7.593, 21.961], [4.652, 0.595, 22.16], [3.536, 2.342, 22.452], [8.483, 9.282, 20.191], [1.797, 0.604, 19.882], [3.287, 5.813, 20.197], [4.993, 9.34, 23.966], [9.022, 2.56, 16.545], [4.663, 7.593, 22.148], [5.757, 0.425, 18.265], [6.131, 0.594, 23.544], [8.424, 7.297, 18.318], [3.547, 9.343, 22.444], [-0.84, 9.463, 18.494], [2.174, 2.344, 23.933], [1.836, 7.65, 19.838], [7.375, 4.082, 21.956], [7.265, 4.088, 19.819], [-0.259, 5.845, 23.969], [8.381, 0.786, 18.448], [2.182, 9.344, 23.916], [3.314, 2.436, 20.317], [-0.596, 0.595, 22.161], [2.123, 0.605, 21.966], [4.56, 5.976, 18.154], [0.408, 0.597, 18.251], [0.879, 4.088, 23.551], [7.424, 2.343, 23.924], [8.912, 6.422, 15.746], [-0.585, 7.592, 22.152], [5.493, 1.299, 13.591], [7.388, 7.593, 21.951], [7.04, 0.484, 19.901], [-0.397, 5.947, 18.197], [5.928, 9.249, 20.098], [-0.26, 9.338, 23.968], [8.663, 4.425, 18.241], [5.963, 5.694, 19.64], [7.373, 7.679, 16.485], [3.513, 5.638, 16.337], [7.494, 4.181, 16.546], [3.205, 0.848, 15.9], [8.474, 9.369, 16.846], [3.207, 9.589, 16.721], [6.285, 3.491, 17.988], [3.077, 0.306, 14.022], [0.507, 7.896, 18.073], [-0.113, 4.323, 14.475], [2.271, 7.547, 15.932], [4.929, 9.48, 12.646], [9.405, 2.493, 14.612], [6.177, 8.962, 15.595], [6.783, 0.548, 16.092], [2.406, 4.078, 13.39], [6.58, 2.8, 12.771], [4.829, 3.489, 12.286], [0.895, 5.792, 16.714], [2.093, 4.184, 16.539], [6.344, 5.857, 16.561], [3.228, 7.549, 18.288], [6.634, 5.877, 12.499]]}, "notes_on_the_results": {"known_limit": "Where our DFT code holds a lanthanide's 4f shell in the core, it uses pslibrary's PAW files with an added f projector. That projector was set by agreement with VASP, so a repeat in VASP isn't wholly independent. "}, "run_times": ["melt and quench of 2 cells with the learned potential PET-MAD, 64 runs (167 atoms): 2,183 to 5,127 s each on 4 vCPUs (AMD EPYC, Intel Xeon).", "r²SCAN relaxation in our DFT code, 128 runs (167 atoms): 126 to 1,354 s each on 16 vCPUs (AMD EPYC, Intel Xeon).", "HSE06 single point in our DFT code, 3 runs (167 atoms): 932 to 1,155 s each on 16 vCPUs (Intel Xeon)."]}